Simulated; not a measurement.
{"formula": "YAlSe3", "space_group": "Cmc2_1", "property": "lattice thermal conductivity", "of": {"temperature_K": 300}, "method": {"name": "the phonons' Boltzmann equation with three-phonon, four-phonon and isotope scattering, and wave-like tunnelling between branches, on forces from r²SCAN+rVV10", "program": "The DFT code, phono3py 4.13 and FourPhonon 1.3, with our own scripts for the force constants", "known_error": "In our test of r²SCAN+rVV10 near 300 K on 14 crystals of layers or chains, and none of molecules, it was typically a factor of 1.4 from the measured value, and mostly too high."}, "notes": ["The crystal is taken as perfectly ordered, and any mixing of its elements on one kind of site, as in a solid solution, would usually lower the conductivity, and greatly if their masses differ widely.", "The conductivity is a mean over directions, for the perfect lattice as it is at 0 K, whether or not that survives to this temperature.", "The force constants were fitted to the forces in 142 randomly displaced supercells, with Born charges found by perturbation theory with r²SCAN.", "Across weak bonds the value is the least sure: in three layered crystals, other random supercells moved it by 11 to 24%, and the ratio of the best direction to the worst by up to 37%.", "The strongest bonds set the cubic forces' share, which says little of a loosely held atom.", "The carriers' medians are weighted by the heat that each mode carries, and that of the free path needn't be the product of the other two. These medians follow whichever modes still carry the heat, so more scattering can raise them.", "The carriers' speed along a direction is only its part that way, and the figures that name no direction are of the mean.", "Branches are counted from the lowest at each wavevector.", "The phonons' mesh has 918 wavevectors, and a listed mode's share of the heat is that of all its equivalent wavevectors together. The modes nearest Γ also stand for the longer waves that the mesh misses, so their shares, and those of the lowest frequencies, depend on the mesh.", "Tunnelling between branches is in the conductivity, and is left out of the shares of the heat and of the medians.", "An element's sites are numbered in the order in which the structure lists them.", "Wavevectors q are in the reciprocal axes of the conventional cell. After ≡ comes the shortest equivalent one.", "The remaining notes are on the crystal's structure and ground state.", "The gap in r²SCAN+rVV10 is typically 20 to 30% too narrow, by our tests."], "values": {"conductivity_W_per_m_K": 3.9, "conductivity_by_axis_W_per_m_K": {"a": 7.0, "b": 0.79, "c": 3.8}, "isotopically_pure_conductivity_W_per_m_K": 3.9, "conductivity_in_100_nm_grains_W_per_m_K": 2.4, "conductivity_by_axis_within_one_100_nm_grain_W_per_m_K": {"a": 4.5, "b": 0.38, "c": 2.3}, "frequency_below_which_heat_is_carried_in_100_nm_grains_cm-1": {"50%": 50, "90%": 130}, "percent_of_heat_by_the_lowest_three_branches_in_100_nm_grains": 48, "lattice_thermal_diffusivity_mm2_per_s": 2.8, "isochoric_heat_capacity_MJ_per_m3_K": 1.41, "heat_carriers": {"median_free_path_nm": 53, "median_speed_km_per_s": 2.0, "median_lifetime_ps": 24, "percent_of_heat_capacity_that_carries_half_the_heat": 1.1}, "heat_carriers_along_the_best_direction": {"median_speed_km_per_s": 1.8, "median_lifetime_ps": 19, "percent_of_heat_capacity_that_carries_half_the_heat": 1.1}, "heat_carriers_along_the_worst_direction": {"median_speed_km_per_s": 1.0, "median_lifetime_ps": 58, "percent_of_heat_capacity_that_carries_half_the_heat": 0.09}, "frequency_below_which_heat_is_carried_cm-1": {"50%": 34, "90%": 113}, "percent_of_heat_by_frequency_cm-1": {"0 to 20": 19, "20 to 40": 38, "40 to 60": 16, "60 to 80": 7, "80 to 100": 7, "100 to 120": 6, "120 to 140": 2, "140 to 160": 1, "over 160": 4}, "percent_of_heat_by_branch": {"1": 21, "2": 24, "3": 21, "4": 6, "5": 5, "6": 3, "7 to 30": 21}, "modes_that_carry_the_most_heat": [{"branch": 3, "at": "q = (1/17, 0, 0)", "equivalent_wavevectors": 2, "frequency_cm-1": 23, "speed_km_per_s": 4.4, "lifetime_ps": 130, "percent_of_heat": 3.7}, {"branch": 3, "at": "q = (1/17, 1/3, 0)", "equivalent_wavevectors": 4, "frequency_cm-1": 25, "speed_km_per_s": 3.9, "lifetime_ps": 64, "percent_of_heat": 2.8}, {"branch": 2, "at": "q = (1/17, 1/3, 1/9)", "equivalent_wavevectors": 8, "frequency_cm-1": 20, "speed_km_per_s": 2.4, "lifetime_ps": 79, "percent_of_heat": 2.4}, {"branch": 2, "at": "q = (1/17, 0, 0)", "equivalent_wavevectors": 2, "frequency_cm-1": 12, "speed_km_per_s": 2.5, "lifetime_ps": 240, "percent_of_heat": 2.2}, {"branch": 3, "at": "q = (1/17, 1/3, 1/9)", "equivalent_wavevectors": 8, "frequency_cm-1": 32, "speed_km_per_s": 3.5, "lifetime_ps": 31, "percent_of_heat": 1.9}, {"branch": 2, "at": "q = (1/17, 0, 1/9)", "equivalent_wavevectors": 4, "frequency_cm-1": 19, "speed_km_per_s": 2.5, "lifetime_ps": 100, "percent_of_heat": 1.9}, {"branch": 1, "at": "q = (1/17, 1/3, 0)", "equivalent_wavevectors": 4, "frequency_cm-1": 13, "speed_km_per_s": 2.1, "lifetime_ps": 140, "percent_of_heat": 1.9}, {"branch": 2, "at": "q = (0, 0, 1/9)", "equivalent_wavevectors": 2, "frequency_cm-1": 13, "speed_km_per_s": 2.3, "lifetime_ps": 180, "percent_of_heat": 1.8}], "heat_capacity_weighted_anharmonic_linewidth_percent_of_frequency": 1.5, "cubic_forces_at_classical_thermal_displacements_percent_of_harmonic": 19, "four_phonon_percent_of_heat_carrying_phonons_scattering": 9, "tunnelling_percent_of_conductivity": 2}, "structure": {"cell": {"a": 3.997, "b": 20.787, "c": 6.602}, "sites": [["Y", "4a", 0, 0.1655, 0], ["Al", "4a", 0, 0.3886, 0.0721], ["Se", "4a", 0, 0.061, 0.7125], ["Se", "4a", 0, 0.283, 0.231], ["Se", "4a", 0, 0.3963, 0.718]], "relaxed_in": "r²SCAN+rVV10", "starting_structure": "a calculated one from the Alexandria database"}, "ground_state": {"method": "r²SCAN+rVV10", "program": "dft", "energy_above_hull_meV_per_atom": 24, "magnetic_order": "none"}, "notes_on_the_results": {"notes": ["The conductivity would be 11% higher without four-phonon scattering, and 4% lower in the relaxation-time approximation.", "Our own correction for the longest sound waves, which phono3py's mesh samples poorly, gives 11% of the conductivity.", "The grains' walls are taken to scatter every phonon. The conductivity in grains includes 0.08 W/(m K) of tunnelling, which was calculated again with the walls' scattering added to the modes' widths. The values by axis within one grain include tunnelling.", "By the fitted force constants, the lowest optical mode at Γ is 31 cm⁻¹, moving the atoms mostly along a, with 65% of its kinetic energy on Se (23% on Se3 and 23% on Se2) and 28% on Y; and the lowest mode of the waves that double the cell, at the zone-boundary point q = (1, 0, 0) ≡ (0, 1, 0), is 12 cm⁻¹, moving the atoms mostly along c, with 66% of its kinetic energy on Se (24% on Se2 and 22% on Se3) and 26% on Y. Under 40 cm⁻¹ the fit can be off by tens of cm⁻¹, and can hide a weak instability. A mode can be low because its atoms are heavy, so these shares needn't show which atom is held most loosely.", "A separate calculation of its harmonic spectrum, by frozen waves, found no imaginary mode at its own wavevectors.", "The remaining notes are on the crystal's structure and ground state.", "The crystal's relaxation began in space group Cm with 10 atoms in the primitive cell, and ended within 0.03 Å of the higher symmetry of space group Cmc2_1."]}, "run_times": {"this_property": ["Drawing of randomly displaced supercells: 1 s on 4 vCPUs (AMD EPYC).", "r²SCAN+rVV10 single point, 146 runs: from 5 s (30 atoms, 8 k-points) to 38 s (50 atoms, 24 k-points) on 16 vCPUs, summing to 30 min.", "r²SCAN DFPT permittivity and Born charges with their ground state (10 atoms, 60 k-points, 512-point k-mesh for the field's response in a reduced basis): 4.3 min on 16 vCPUs (AMD EPYC).", "phono3py and FourPhonon, phonon Boltzmann transport with three-phonon scattering and randomly sampled four-phonon processes, after a fit of force constants to given forces (10 atoms, 918 three-phonon q-points): 5.1 min on 16 vCPUs (AMD EPYC).", "Together these used 11 vCPU-hours."]}}